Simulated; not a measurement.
{"formula": "HfRhSb", "space_group": "F-43m", "property": "Mössbauer parameters", "of": {"nucleus": "121Sb"}, "method": {"name": "r²SCAN", "program": "dft", "known_error": "In our tests its isomer shifts missed 16 measured ones by 0.5 mm/s on average, and its quadrupole couplings missed 83 measured ones of various elements, three of them Sb's, by 10% in the median."}, "notes": ["The parameters are for atoms at rest. Velocities are for the γ ray of 37.13 keV.", "The isomer shift is against InSb, from the density at the nucleus by a straight line that is fitted to the measured shifts of 16 sites. In our tests that line put InSb itself at +0.47 mm/s, and not at zero. How well it ranks similar crystals hasn't been tested.", "The values leave out spin–orbit coupling.", "The remaining notes are on the crystal's structure and ground state.", "The gap in r²SCAN is typically 20 to 30% too narrow, by our tests."], "caution": "The crystal's structure or ground state is in some doubt; see the notes after the results.", "structure": {"cell": {"a": 6.265}, "sites": [["Hf", "4a", 0, 0, 0], ["Rh", "4c", 0.25, 0.25, 0.25], ["Sb", "4b", 0.5, 0.5, 0.5]], "relaxed_in": "r²SCAN", "starting_structure": "a calculated one from the Open Quantum Materials Database"}, "values": {"sites": {"Sb": {"isomer_shift_mm_per_s": 2.73, "quadrupole_coupling_mm_per_s": 0}}}, "ground_state": {"method": "r²SCAN", "program": "dft", "energy_above_hull_meV_per_atom": 0, "magnetic_order": "none"}, "notes_on_the_results": {"notes": ["By Löwdin's projections, Sb's valence shell holds 1.47 s and 3.67 p electrons. These counts move charge from anions to cations, so they compare only between sites with like neighbours, and to about 0.03 electron. In a few test crystals an s electron was worth about −19 mm/s of shift, and a p electron +1.", "The remaining notes are on the crystal's structure and ground state.", "Learned potentials relaxed some other structures of this formula and put them higher, and DFT didn't calculate them, so one may still be lower."]}, "run_times": {"this_property": ["r²SCAN single point with electric field gradients (3 atoms, 9×9×9 k-mesh): 5 s on 4 vCPUs (AMD EPYC).", "r²SCAN single point (3 atoms, 9×9×9 k-mesh): 5 s on 4 vCPUs (AMD EPYC).", "Together these used 40 vCPU-seconds."]}}